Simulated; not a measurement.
{"formula": "Ba2CaTe3", "space_group": "P-3m1", "property": "point defect", "of": {"defect": "interstitial Te"}, "method": {"name": "r²SCAN+rVV10 supercell at one k-point, searched from several starting structures in PBEsol, corrected for its size, and set against HSE06's band edges", "program": "VASP 6.6.1, with our DFT code for the band edges and the permittivity, and pydefect 0.10.1 for the correction"}, "notes": ["Charges from +2 to −2 were calculated, in a supercell of 48 atoms whose images lie 9.6 Å apart. There, at one mean-value k-point, away from Γ, VASP relaxed 16 defect structures with PBEsol, and then, with r²SCAN+rVV10, the best at each charge that the defect held. A relaxation stops, often at its first step in the second functional, once it is predicted to gain under 4 meV more in the first or 8 meV in the second, and that gain is counted. One that runs out of steps may have up to 50 meV left. The size correction (after Kumagai and Oba) uses a static permittivity of 11.4 to 11.5 by axis.", "The remaining notes are on the crystal's structure and ground state.", "The gap in r²SCAN+rVV10 is typically 20 to 30% too narrow, by our tests.", "With spin–orbit coupling a gap in r²SCAN+rVV10 is usually too narrow, so it needn't be nearer the real one than the gap without."], "caution": "Some of these results are doubtful; see the notes after them.", "structure": {"cell": {"a": 4.797, "c": 11.804}, "sites": [["Ba", "2d", "1/3", "2/3", 0.3227], ["Ca", "1a", 0, 0, 0], ["Te", "1b", 0, 0, 0.5], ["Te", "2d", "1/3", "2/3", 0.8551]], "relaxed_in": "r²SCAN+rVV10", "starting_structure": "a calculated one from the Open Quantum Materials Database"}, "values": {"host_band_gap_eV": 2.18, "stable_charges": [2, 1, 0], "transition_levels": [{"charges": "+2/+1", "above_valence_band_eV": 0.07, "below_conduction_band_eV": 2.12}, {"charges": "+1/0", "above_valence_band_eV": 0.21, "below_conduction_band_eV": 1.97}], "formation_energy_with_fermi_level_at_valence_band_top_eV": {"+2": 0.55, "+1": 0.61, "0": 0.82}, "formation_energy_with_fermi_level_in_mid_gap_eV": 0.82, "growth_for_these_energies": {"favours_the_defect": "most", "chemical_potentials_from_elements_at_0_K_eV": {"Te": -0.07}, "in_equilibrium_with": ["the phases into which the crystal would decompose, in its place", "solid BaTe from the Materials Project", "solid BaTe₂ from the Materials Project"]}, "opposite_growth": {"chemical_potentials_from_elements_at_0_K_eV": {"Te": -3.85}, "in_equilibrium_with": ["the phases into which the crystal would decompose, in its place", "elemental Ca", "solid CaTe from the Materials Project"], "adds_to_formation_energy_eV": 3.78}, "unpaired_electrons": {"+2": 0, "+1": 1, "0": 0}, "capture_of_a_carrier": {"charge_before": 1, "captures": "electron", "zero_phonon_line_eV": 1.97, "relaxation_energy_eV": 0.28, "mean_phonon_energy_meV": 17, "huang_rhys_factor": 17.1, "classical_barrier_to_nonradiative_capture_eV": 2.53, "emission_peak_if_radiative_eV": 1.69, "emission_width_at_300_K_eV": 0.29}}, "ground_state": {"method": "r²SCAN+rVV10", "program": "our DFT code", "energy_above_hull_meV_per_atom": 24, "magnetic_order": "none"}, "notes_on_the_results": {"notes": ["Aligned by the mean electrostatic potential, HSE06's valence-band top lies 0.25 eV below r²SCAN+rVV10's, and its conduction-band bottom 0.19 eV above r²SCAN+rVV10's, whose gap is 1.73 eV with the supercell's settings. These values leave out spin–orbit coupling, which narrows the ground state's gap by 0.24 eV. Unless it is said below, a deep level stays put while those edges move, so its depth changes by that edge's shift.", "At a charge of 0, it has 2 Te at 2.97 to 3.34 Å and 4 Ba at 3.22 to 3.49 Å, and one Te atom has moved 1.5 Å away from it. At a charge of +1, with one unpaired electron and 70% of the atoms' spin on three Te, it has 2 Te at 2.94 to 3.36 Å and 3 Ba at 3.25 to 3.55 Å, and one Te atom has moved 1.5 Å away from it. At a charge of +2, it has 3 Te at 2.85 to 3.10 Å, 1 Ca at 2.94 Å and 1 Ba at 3.35 Å, and one Ca atom has moved 1.0 Å away from it.", "These energies put the crystal 24 meV per atom above its competing phases of other formulas, which is within the functional's error, so it is taken as level with them, which narrows the chemical potentials' range or fixes them. From its element at 0 K, whatever else that would form, it costs 0.07 eV less.", "At a charge of +1 the defect can capture an electron from the conduction-band bottom, which frees 1.97 eV. The atoms then move, by 3.2 amu^½ Å in mass-weighted distance, and give 0.28 eV to phonons, so the emission peaks at 1.69 eV. Of that relaxation, 0.07 eV is the correction for the cell's size, mostly for the ions' polarisation beyond it. The motion and its forces are only those within the cell. By the forces that set off that motion, the phonons' mean energy is 17 meV, and so the Huang–Rhys factor is 17. That makes the band 0.16 eV wide at half its height in the cold, and 0.29 eV at 300 K. The two states' parabolas cross 2.5 eV up, which is the classical barrier to capture without light. Any error in HSE06's gap passes into these energies. Stiff modes rule the phonons' mean energy, so the Huang–Rhys factor is a lower bound. In our tests in GaN, this method's emission peaks were 0.15 to 0.9 eV too low.", "That near the valence-band top, and at so high a charge, (+2/+1) may not lie in the gap at all, given the error of the correction for the cell's size.", "With the Fermi level at the valence-band top, the formation energy is 6.23 eV at a charge of −2. By these runs that charge is never stable, and in a larger cell the defect may not keep it.", "The level (+2/+1) lies inside r²SCAN's own valence band, and would leave the gap if it moved with that edge to HSE06's. The level (+1/0) lies inside r²SCAN's own valence band, and would leave the gap if it moved with that edge to HSE06's. The charge +1 is stable by only 0.07 eV, which is within this method's error, so it may not be stable at all. Each charge's spin was chosen at a k-point that splits degenerate levels, and in PBEsol unless another came close there, so a higher one may be the true one. Only its likeliest places were calculated, so a lower one may have been missed. Only the nearest neighbours are listed, so longer bonds may be left out."], "on_the_method": {"known_error": "This sort of defect wasn't checked systematically, but donors' levels deeper than 0.1 eV were 0.4 eV from measured ones on average, and anion vacancies' 0.6 eV; formation energies were 0.5 eV off for Schottky and Frenkel pairs, nearly all in halides, and a like calculation of neutral oxygen vacancies was 0.8 eV off."}}, "run_times": {"this_property": ["Our DFT code, r²SCAN single point, 2 runs (6 atoms): 6 s (50 k-points) and 13 s (243 k-points) on 4 vCPUs (AMD EPYC).", "Our DFT code, r²SCAN single point with band energies, 2 runs (6 atoms, 50 k-points): 10 s (bands at 20 k-points) and 15 s (bands at 52 k-points) on 4 vCPUs (AMD EPYC).", "Our DFT code, HSE06 single point with band energies (6 atoms, 50 k-points, bands at 1 k-point): 29 s on 16 vCPUs (AMD EPYC).", "Our DFT code, r²SCAN single point with band energies (6 atoms, 72 k-points, bands at 4 k-points): 6 s on 4 vCPUs (AMD EPYC).", "Our DFT code, r²SCAN DFPT Γ-point phonons, permittivity and Born charges with their ground state (6 atoms, 72 k-points, further k-points of its own for the field's response): 21 s on 16 vCPUs (AMD EPYC).", "pydefect, finite-size charge corrections, 15 runs: 2 to 4 s each on 4 vCPUs (AMD EPYC), summing to 43 s.", "Its runs, timed or not, include those on the perfect crystal, and any on an element, but not those behind its hull of competing phases."]}}